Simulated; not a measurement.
{"formula": "Sr2NbWN5", "space_group": "Cmc2_1", "property": "phonon spectrum", "method": {"name": "harmonic phonons by finite displacements in r²SCAN", "program": "The DFT code for the forces and phonopy 4.13 for the interpolation, with our own scripts for the force constants and sums", "known_error": "In our tests of r²SCAN on insulators without moments, the highest optical frequency at Γ, without any longitudinal shift, was typically 1.3% from the measured one (91 crystals) and the entropy at 298 K 1.2% (62), with nine in ten within about 6 and 4%, but one soft polar mode was 30% too low."}, "notes": ["The force constants are from frozen waves at 6 distinct wavevectors, on a superlattice that is at least 6 Å across.", "The LO–TO splitting is from Born charges and ε∞ found by perturbation theory with r²SCAN.", "The optical frequencies at Γ are without the shift of the longitudinal modes.", "The sums over the modes are given whether or not the crystal survives to each temperature, and leave out anharmonicity and thermal expansion.", "An instability between the calculated wavevectors could be missed, as could a weak one to a uniform strain.", "The Debye temperature is that of a Debye spectrum with the same mean frequency, and can lie far from the usual one, which rests on the sound waves.", "The dispersion's lines are in the reciprocal axes of the conventional cell, and run from Γ up to the wave that doubles the primitive cell. A point with * is interpolated, which is least sure for the lowest branches, and can make a real mode imaginary. At ζ = 0 the longitudinal modes have their shift for that direction. On a superlattice under 10 Å across, a low mode with * can be off by half or more, as one was in our test of HfVGe. Here the interpolation may well make the lowest modes too soft.", "Wavevectors q are in the reciprocal axes of the conventional cell. After ≡ comes the shortest equivalent one.", "The values leave out spin–orbit coupling.", "The remaining notes are on the crystal's structure and ground state.", "The gap in r²SCAN is typically 20 to 30% too narrow, by our tests."], "caution": "Some of these results are doubtful; see the notes after them.", "structure": {"cell": {"a": 3.335, "b": 14.776, "c": 11.016}, "sites": [["Sr", "4a", 0, 0.1086, 0], ["Sr", "4a", 0, 0.1392, 0.3519], ["Nb", "4a", 0, 0.219, 0.6348], ["W", "4a", 0, 0.4452, 0.234], ["N", "4a", 0, 0.0349, 0.6513], ["N", "4a", 0, 0.2889, 0.0277], ["N", "4a", 0, 0.3236, 0.2775], ["N", "4a", 0, 0.3397, 0.6684], ["N", "4a", 0, 0.4977, 0.8769]], "relaxed_in": "r²SCAN", "starting_structure": "a calculated one from the Alexandria database"}, "values": {"has_imaginary_modes": false, "highest_frequency_cm-1": 958, "optical_frequencies_at_gamma_cm-1": [59, 63, 82, 89, 91, 101, 103, 108, 111, 114, 118, 120, 125, 144, 145, 152, 156, 182, 191, 206, 228, 257, 265, 266, 275, 313, 328, 337, 339, 380, 381, 383, 390, 400, 404, 428, 445, 489, 498, 571, 596, 614, 638, 701, 702, 774, 777, 841, 842, 926, 948], "highest_longitudinal_frequency_at_gamma_cm-1": 951, "frequencies_at_zone_boundary_cm-1": {"q = (0, 0, 1/2)": [38, 38, 41, 41, 62, 62, 87, 87, 98, 98, 113, 113, 122, 122, 125, 125, 137, 137, 161, 161, 194, 194, 222, 222, 262, 262, 270, 270, 323, 323, 338, 338, 381, 381, 390, 390, 402, 402, 456, 456, 494, 494, 593, 593, 638, 638, 702, 702, 777, 777, 842, 842, 946, 946], "q = (1, 0, 0) ≡ (0, 1, 0)": [46, 48, 62, 62, 64, 70, 80, 82, 92, 103, 106, 110, 110, 117, 118, 122, 137, 141, 147, 161, 178, 195, 201, 234, 258, 258, 266, 267, 335, 338, 339, 349, 381, 383, 400, 400, 404, 418, 444, 445, 471, 518, 568, 574, 616, 638, 702, 702, 805, 818, 844, 882, 926, 948], "q = (1, 0, 1/2) ≡ (0, 1, 1/2)": [55, 55, 63, 63, 66, 66, 78, 78, 92, 92, 109, 109, 117, 117, 119, 119, 141, 141, 150, 150, 185, 185, 221, 221, 262, 262, 262, 262, 337, 337, 343, 343, 382, 382, 402, 402, 407, 407, 452, 452, 492, 492, 571, 571, 627, 627, 702, 702, 810, 810, 858, 858, 940, 940], "q = (1/2, 1/2, 1/2)": [84, 84, 106, 106, 114, 114, 123, 123, 137, 137, 142, 142, 154, 154, 168, 168, 188, 188, 199, 199, 218, 218, 229, 229, 262, 262, 302, 302, 343, 343, 361, 361, 392, 392, 416, 416, 454, 454, 460, 460, 519, 519, 558, 558, 587, 587, 721, 721, 796, 796, 822, 822, 955, 955], "q = (1/2, 1/2, 0)": [84, 85, 104, 110, 111, 113, 116, 129, 136, 143, 143, 145, 147, 157, 168, 169, 182, 188, 202, 203, 216, 217, 228, 230, 256, 268, 299, 306, 342, 343, 358, 364, 391, 393, 413, 420, 452, 454, 460, 461, 518, 519, 556, 560, 587, 588, 720, 722, 791, 800, 820, 824, 952, 958]}, "dispersion_cm-1": {"(ζ, 0, 0)": {"ζ = 0": [0, 0, 0, 59, 63, 82, 91, 101, 103, 107, 108, 111, 118, 120, 125, 128, 144, 145, 152, 156, 182, 191, 206, 228, 265, 266, 275, 297, 313, 328, 337, 348, 380, 383, 385, 390, 400, 428, 445, 489, 498, 509, 571, 596, 614, 638, 701, 774, 777, 824, 841, 842, 926, 948], "ζ = 1/2*": [85, 85, 104, 111, 112, 113, 114, 126, 135, 141, 144, 147, 151, 153, 166, 172, 182, 187, 201, 206, 215, 216, 227, 231, 258, 269, 300, 301, 346, 347, 355, 361, 392, 394, 413, 420, 452, 455, 457, 462, 518, 519, 556, 560, 587, 588, 719, 722, 791, 800, 820, 825, 952, 958], "ζ = 1": [46, 48, 62, 62, 64, 70, 80, 82, 92, 103, 106, 110, 110, 117, 118, 122, 137, 141, 147, 161, 178, 195, 201, 234, 258, 258, 266, 267, 335, 338, 339, 349, 381, 383, 400, 400, 404, 418, 444, 445, 471, 518, 568, 574, 616, 638, 702, 702, 805, 818, 844, 882, 926, 948]}, "(0, ζ, 0)": {"ζ = 0": [0, 0, 0, 59, 63, 82, 89, 91, 102, 103, 109, 111, 114, 120, 124, 125, 144, 148, 152, 156, 191, 194, 206, 231, 257, 265, 266, 278, 313, 332, 337, 339, 380, 381, 383, 400, 404, 427, 428, 451, 492, 498, 571, 600, 614, 644, 701, 702, 774, 816, 841, 887, 926, 951], "ζ = 1/2*": [31, 35, 46, 59, 67, 76, 79, 86, 88, 107, 109, 112, 115, 118, 122, 124, 141, 146, 152, 157, 183, 193, 204, 232, 257, 261, 266, 272, 327, 336, 339, 341, 381, 382, 393, 400, 404, 420, 436, 450, 478, 512, 571, 584, 616, 640, 702, 702, 791, 816, 842, 884, 926, 950], "ζ = 1": [46, 48, 62, 62, 64, 70, 80, 82, 92, 103, 106, 110, 110, 117, 118, 122, 137, 141, 147, 161, 178, 195, 201, 234, 258, 258, 266, 267, 335, 338, 339, 349, 381, 383, 400, 400, 404, 418, 444, 445, 471, 518, 568, 574, 616, 638, 702, 702, 805, 818, 844, 882, 926, 948]}, "(0, 0, ζ)": {"ζ = 0": [0, 0, 0, 59, 64, 82, 89, 92, 101, 106, 108, 111, 114, 118, 120, 125, 145, 145, 152, 167, 182, 204, 213, 228, 257, 266, 266, 275, 320, 328, 337, 339, 380, 381, 390, 390, 400, 404, 445, 461, 489, 504, 589, 596, 638, 638, 701, 702, 776, 777, 842, 842, 944, 948], "ζ = 1/4*": [20, 22, 31, 53, 57, 84, 88, 89, 93, 104, 112, 112, 114, 120, 124, 127, 138, 143, 156, 165, 186, 200, 216, 226, 258, 265, 267, 273, 321, 326, 337, 339, 381, 381, 390, 390, 401, 404, 449, 460, 490, 500, 590, 595, 638, 638, 701, 702, 776, 777, 842, 842, 945, 947], "ζ = 1/2": [38, 38, 41, 41, 62, 62, 87, 87, 98, 98, 113, 113, 122, 122, 125, 125, 137, 137, 161, 161, 194, 194, 222, 222, 262, 262, 270, 270, 323, 323, 338, 338, 381, 381, 390, 390, 402, 402, 456, 456, 494, 494, 593, 593, 638, 638, 702, 702, 777, 777, 842, 842, 946, 946]}}, "density_of_states": {"bin_width_cm-1": 50, "percent_of_modes": [1, 9, 17, 11, 6, 5, 6, 8, 6, 5, 3, 6, 1, 0, 4, 3, 4, 1, 2, 2]}, "mean_frequency_cm-1": 355, "mean_frequency_by_element_cm-1": {"Sr": 137, "Nb": 226, "W": 193, "N": 500}, "debye_temperature_of_the_mean_frequency_K": 680, "widest_gap_cm-1": 57, "branch_groups": [{"branches": 24, "range_cm-1": [0, 236], "kinetic_energy_percent": {"Sr": 49, "W": 21, "Nb": 19, "N": 11}}, {"branches": 8, "range_cm-1": [251, 367], "kinetic_energy_percent": {"N": 87}}, {"branches": 14, "range_cm-1": [374, 644], "kinetic_energy_percent": {"N": 93}}, {"branches": 6, "range_cm-1": [701, 887], "kinetic_energy_percent": {"N": 91}}, {"branches": 2, "range_cm-1": [925, 958], "kinetic_energy_percent": {"N": 97}}], "zero_point_energy_meV_per_atom": 66.0, "vibrational_free_energy_meV_per_atom": {"50 K": 66, "100 K": 63, "200 K": 52, "298 K": 33, "600 K": -61, "1000 K": -241}, "vibrational_entropy_J_per_K_mol_atoms": {"50 K": 2.0, "100 K": 6.5, "200 K": 15.1, "298 K": 22.1, "600 K": 36.9, "1000 K": 49.0}, "isochoric_heat_capacity_J_per_K_mol_atoms": {"50 K": 4.1, "100 K": 9.3, "200 K": 15.6, "298 K": 19.1, "600 K": 23.0, "1000 K": 24.2}, "isochoric_specific_heat_at_298_K_J_per_g_K": 0.328, "mean_on_site_force_constant_N_per_m": {"Sr": 113, "Nb": 422, "W": 779, "N": 247}, "rms_displacement_along_one_axis_at_298_K_Å": null, "rms_displacement_along_one_axis_at_0_K_Å": null, "rms_displacement_by_axis_at_298_K_Å": null}, "ground_state": {"method": "r²SCAN", "program": "dft", "energy_above_hull_meV_per_atom": 21, "magnetic_order": "none"}, "notes_on_the_results": {"notes": ["No mode is imaginary at the wavevectors that were calculated. Between them the interpolation dips to 37i cm⁻¹ in a few modes, which is probably its own error. Calculated directly at q = (1/8, 7/8, 0), where it gave 35i, the lowest mode is 53 cm⁻¹.", "The zone's boundary is listed only where a wave doubles the cell. The softest mode there has 35% of its kinetic energy on W, 33% on Sr, 20% on Nb and 12% on N, and moves the atoms mostly along a.", "The displacements are unsettled and may be far off, and the sums at 50 to 200 K are less sure than the rest, since they rest on the longest waves, which the interpolation makes too soft."]}, "run_times": {"this_property": ["r²SCAN single point, 173 runs: from 17 s (18 atoms, 128 k-points) to 8.3 min (144 atoms, 18 k-points) on 16 vCPUs, summing to 4.0 h.", "r²SCAN DFPT permittivity and Born charges with their ground state (18 atoms, 81 k-points, further k-points of its own for the field's response): 41 s on 16 vCPUs (Intel Xeon).", "phonopy, phonon spectrum and thermal properties from given force constants (18 atoms): 5 s on 4 vCPUs (AMD EPYC).", "phonopy, phonon density of states from given force constants (18 atoms): 3 s on 4 vCPUs (AMD EPYC).", "phonopy, phonon dispersion from given force constants (18 atoms): 2 s on 4 vCPUs (AMD EPYC).", "Together these used 64 vCPU-hours."]}}